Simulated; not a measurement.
{"formula": "Ti5Rh6Pd", "space_group": "Immm", "property": "electric field gradients and quadrupole couplings", "method": {"name": "r²SCAN", "program": "our DFT code", "known_error": "In our tests on 74 crystals, 83 quadrupole couplings of various elements lay typically 10% from the measured ones, and within 25% four times in five, though small ones can be far off."}, "notes": ["The gradients are for atoms at rest. Vzz is the tensor's principal value of largest size. A coupling is the size of eQVzz/h, for the isotope's tabulated quadrupole moment Q (Stone, IAEA, INDC(NDS)-0833, 2021). A site's number counts its element's sites in the structure's order.", "The gradient at Pd is what is left of large parts that cancel. In our repeats of gradients over 0.3 × 10²¹ V/m² that passed our other checks, our DFT code's and VASP's sizes differed by over a quarter at 3 of 36 sites of Pd and 12 of 55 of Pt."], "caution": "Some of these results are doubtful; see the notes after them.", "structure": {"cell": {"a": 4.188, "b": 6.752, "c": 12.403}, "sites": [["Ti", "2a", 0, 0, 0], ["Ti", "4i", 0, 0, 0.3581], ["Ti", "4j", 0.5, 0, 0.1813], ["Rh", "4h", 0, 0.2838, 0.5], ["Rh", "8l", 0, 0.2266, 0.1709], ["Pd", "2d", 0.5, 0, 0.5]], "relaxed_in": "r²SCAN", "starting_structure": "a guess, made by putting other elements into another crystal's structure, and relaxing or resizing it with learned potentials"}, "values": {"sites": {"Ti1": {"Vzz_1e21_V_per_m2": -2.55, "asymmetry": 0.27, "Vzz_axis": "along a", "isotope": "49Ti", "quadrupole_coupling_size_MHz": 15.2, "highest_NQR_line_MHz": 3.24}, "Ti2": {"Vzz_1e21_V_per_m2": 2.11, "asymmetry": 0.48, "Vzz_axis": "along a", "isotope": "49Ti", "quadrupole_coupling_size_MHz": 12.6, "highest_NQR_line_MHz": 2.63}, "Ti3": {"Vzz_1e21_V_per_m2": 1.14, "asymmetry": 0.59, "Vzz_axis": "along c", "isotope": "49Ti", "quadrupole_coupling_size_MHz": 6.83, "highest_NQR_line_MHz": 1.41}, "Rh1": {"Vzz_1e21_V_per_m2": 4.16, "asymmetry": 0.15}, "Rh2": {"Vzz_1e21_V_per_m2": -4.21, "asymmetry": 0.61}, "Pd": {"Vzz_1e21_V_per_m2": 2.75, "asymmetry": 0.89, "isotope": "105Pd", "quadrupole_coupling_size_MHz": 43.9, "highest_NQR_line_MHz": 11.8}}}, "ground_state": {"method": "r²SCAN", "program": "our DFT code", "energy_above_hull_meV_per_atom": 12, "magnetic_order": "none"}, "repeats": [{"of": "a calculation of field gradients", "report": ["Electric field gradients at Ti, by VASP in r²SCAN, for the crystal at rest. Vzz is the tensor's principal value of largest size, in 10²¹ V/m², and η its asymmetry. C_Q is the size of eQVzz/h, for ⁴⁹Ti, which has spin 7/2 and Q = +247 mb. Every atom is held where it was in our DFT code's calculation of the field gradients.", "Ti1: Vzz = −2.60 along a and η = 0.28, so ⁴⁹Ti has C_Q = 15.6 MHz and its highest NQR line at 3.31 MHz.", "Ti2: Vzz = +2.12 along a and η = 0.48, so ⁴⁹Ti has C_Q = 12.7 MHz and its highest NQR line at 2.65 MHz.", "Ti3: Vzz = +1.16 along c and η = 0.47, so ⁴⁹Ti has C_Q = 6.96 MHz and its highest NQR line at 1.46 MHz.", "Of these sites Ti1 counts, since its gradient is the largest.", "Vzz at other sites: Rh1 +3.85, Rh2 −3.70, Pd +2.48 (with η = 0.97, so of unsure sign).", "In our tests in r²SCAN, gradients of over 10²¹ V/m² differed between the two codes by 2.5% in the median, and by 14% or more at one site in ten.", "The number of sites follows from the structure, which the repeat holds, so it isn't checked."]}], "notes_on_the_results": {"notes": ["At Rh1, Rh2 and Pd, a coarser mesh of k-points may change the gradient by up to a quarter, or by 0.04 × 10²¹ V/m² where it is small.", "Where the asymmetry is near 1, Vzz's sign and axis say little."]}, "run_times": {"this_property": ["Our DFT code, r²SCAN single point with electric field gradients (12 atoms, 1,080 k-points): 21 s on 16 vCPUs (AMD EPYC).", "Our DFT code, r²SCAN single point with electric field gradients (12 atoms, 480 k-points): 40 s on 4 vCPUs (AMD EPYC).", "Together these used 8.3 vCPU-minutes."]}}